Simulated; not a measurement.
{"fragment": "NH2", "formula": "H2N", "covered_by": "O*, 9 in the cell, or 8.0 a nm²", "face": "Mo(110)", "about": "Part of a network of reactions for the thermal atomic layer deposition of Mo on itself. The slab was cut from the crystal at rev-vdW-DF2's lattice (a = 3.149 Å), and is 6.7 Å thick, with its lowest 50% of atoms held. In rev-vdW-DF2's tests of this slab with Cl, CO and an adatom, a finer k-mesh than the energies' moved an energy of adsorption by up to 0.03 eV (1.5%), a wider cell (where the site was the same) by 0.02 eV (0.8%), and more held layers by 0.02 eV (0.9%), where the percentages are of those energies' mean size. ", "method": "Plane-wave PAW DFT in our DFT code. rev-vdW-DF2 made the structures and vibrations, from starts that learned potentials proposed, and r²SCAN+rVV10, optB88-vdW and RPBE are single points on those structures. optB88-vdW is close kin to rev-vdW-DF2, so their agreement shows little. RPBE has no dispersion, so it binds large fragments too weakly, to the slab and to each other. A star marks what is adsorbed. Energies are electronic, with no zero-point energy unless they say so. PET-MAD ran with D3 dispersion. The slab is Mo64, with its lowest 32 atoms held, in a cell of 1.12 nm² by 22.5 Å, with a dipole correction. Its k-mesh is 2×2 shifted for structures and 3×3 for energies, which are extrapolated from a Gaussian smearing of 0.2 eV. Each energy had a search for lower electronic states. rev-vdW-DF2's also tested for a magnet, and the other methods have spin only where it found one. In a bond or a structure the slab's atoms are marked (s) and the layer's (l), and z is from the slab's highest atom under the layer alone. Atoms count as bonded within 1.22 times the sum of their covalent radii plus 0.1 Å, and hollows of different stacking aren't told apart. Wavenumbers are with the slab held still, so by the reduced mass the stretch of a bond to one of its atoms is too low, by up to about half where that atom is much the lighter. The layer is held still too, so the stretch of a heavy atom's bond to one of its light atoms can be several times too low. The layer's copies are spectators, and whatever the equation names is added to them. Every structure has that same count, which stay whole on the slab but are arranged anew, and its energy is taken against the layer alone, as its own search arranged it, which needn't be the lowest way. What is added can squeeze the spectators into the rest of a small cell, which can cost more than on a wide face at this coverage. Only a metal atom that is added, bare or in a complex, may bond to spectators, and not if one of its ligands is their like. Any other bond to one counts as another species, and so as another step. Whether such a layer would form, or last at a process's temperature, isn't tested here.", "the_layer_alone_in_rev-vdW-DF2": {"copies_by_their_bonds": {"O to 3 Mo": 9}}, "known_errors": ["Against 9 binding energies of H, O and small molecules on Ru, Rh and Ir, derived from measurements, the mean absolute error was 0.33 eV (29% of the mean size) in rev-vdW-DF2, 0.49 (43%) in r²SCAN+rVV10, 0.33 (29%) in optB88-vdW and 0.29 (25%) in RPBE. In rev-vdW-DF2, all of them were too strong. RPBE's error is mostly that of NH₃ and two alkanes, which it binds too weakly or not at all. In rev-vdW-DF2, 7 differences between them of over 0.2 eV (0.61 on average) were 25% off, and 100% had the right sign. So rev-vdW-DF2 missed our pass mark (0.2 eV and 25%, with differences under 50% off and 85% right in sign). Trends between faces are barely tested. No measured case had a halogen, a precursor or a large ligand, or was on Mo or a compound.", "That check is of clean faces. Among spectators only two values were checked, water's binding among O on Ru and CO's barrier to burning among O on Rh (with 0.44 of a layer, against the measured 0.5), and the mean absolute error was 0.18 eV (20% of the mean size) in rev-vdW-DF2, 0.33 (37%) in r²SCAN+rVV10, 0.18 (21%) in optB88-vdW and 0.27 (30%) in RPBE. These are too few for a pass.", "A lower arrangement may exist. A fragment that is no step's reactant has seldom had such a start.", "Of 161 random states and tops on covered faces, a search twice as long from another seed found one lower by over 0.1 eV for 29 (18%), by 1.12 eV at most, and only a higher one for 25. It found one for 1 of the 2 that had none.", "In 14 random cases with no spin in the narrower cells, VASP's r²SCAN+rVV10 gave the saddles' heights over their two ends within 0.008 eV of this program's on average (1.0% of their mean size), and 0.04 eV at worst."], "search": "The learned potential PET-MAD relaxed 56 starts, and then 32 changes to the lowest. Another learned potential relaxed the lowest again. DFT relaxed 3 of the proposed structures.", "reaction": "NH3(g) → NH2* + 0.5 H2(g)", "its_energy_eV": {"covered": {"rev-vdW-DF2": -1.03, "r²SCAN+rVV10": -1.11, "optB88-vdW": -1.03, "RPBE": -0.39, "range": "0.72 eV, 81% of their mean size (0.08 eV without RPBE)", "signs": "agree"}, "clean": {"rev-vdW-DF2": -1.24, "r²SCAN+rVV10": -1.3, "optB88-vdW": -1.27, "RPBE": -0.73}}, "rise_from_the_clean_face_eV": {"rev-vdW-DF2": 0.21, "r²SCAN+rVV10": 0.19, "optB88-vdW": 0.23, "RPBE": 0.34, "range": "0.15 eV, 62% of their mean size (0.04 eV without RPBE)", "signs": "agree"}, "in_rev-vdW-DF2": {"bonded": "N to 2 Mo", "bonded_on_the_clean_face": "N to 2 Mo", "bonds_to_the_slab_Å": {"N1–Mo(s)": [2.18, 2.2]}, "own_bonds_Å": {"N1–H2": 1.03, "N1–H3": 1.03}, "bader_charge_e": -0.43, "bader_charges_e": {"N1": -1.19, "H2": 0.38, "H3": 0.39}, "work_function_eV": {"the_layer_alone": 5.43, "with_it": 5.14}, "wavenumbers_cm-1": "242 322 462 644 692 761 1511 3304 3381", "to_the_nearest_spectators_Å": ["H2–O(l) 2.41", "N1–O(l) 2.52", "H2–O(l) 3.12"], "structure_Å": "N1 0.00 0.00 1.53; H2 -0.10 0.89 2.03; H3 0.10 -0.74 2.24; Mo(s) 1.40 -0.55 -0.08; Mo(s) -1.40 -0.37 -0.10; O(l) -0.73 2.97 0.99; O(l) 0.94 -2.28 1.01; O(l) 1.98 2.99 1.03"}, "run_times": ["a search for a fragment's layers with the learned potential PET-MAD (89 atoms): 1,288 s on 16 vCPUs (AMD EPYC).", "anneals by molecular dynamics, and relaxations with a learned potential, and not DFT (73 atoms): 126 s on one shared H100.", "relaxations with a learned potential, and not DFT, 2 runs (73 to 76 atoms): 1 to 2 s each on one shared H100.", "rev-vdW-DF2 relaxation of a slab in our DFT code, 7 runs (73 to 76 atoms): 36 to 70 s each on 16 vCPUs (AMD EPYC).", "rev-vdW-DF2 single point on a slab in our DFT code, with a search for lower electronic states, 3 runs (73 to 76 atoms): 18 to 276 s each on 16 vCPUs (AMD EPYC).", "a search for a fragment's poses with the learned potential PET-MAD (67 atoms): 61 s on 16 vCPUs (AMD EPYC).", "a search for a fragment's poses among spectators with the learned potential PET-MAD (76 atoms): 110 s on 16 vCPUs (AMD EPYC).", "r²SCAN+rVV10 single point on a slab in our DFT code, with a search for lower electronic states, 2 runs (73 to 76 atoms): 95 to 127 s each on 16 vCPUs (AMD EPYC).", "optB88-vdW single point on a slab in our DFT code, with a search for lower electronic states, 2 runs (73 to 76 atoms): 36 to 43 s each on 16 vCPUs (AMD EPYC).", "RPBE single point on a slab in our DFT code, with a search for lower electronic states, 2 runs (73 to 76 atoms): 32 to 36 s each on 16 vCPUs (AMD EPYC).", "rev-vdW-DF2 force constants of an adsorbate by finite differences in our DFT code (76 atoms): 192 s on 16 vCPUs (AMD EPYC)."]}